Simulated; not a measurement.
{"formula": "AuSn", "space_group": "P6_3/mmc", "property": "lattice thermal conductivity", "of": {"temperature_K": 600}, "method": {"name": "the phonons' Boltzmann equation with three-phonon, four-phonon and isotope scattering but none by electrons, and wave-like tunnelling between branches, on forces from r²SCAN", "program": "The DFT code, phono3py 4.13 and FourPhonon 1.3, with our own scripts for the force constants", "known_error": "In our tests near 300 K, some in PBEsol, crystals that were too anharmonic for this method or had imaginary modes came out at 0.3 to 4 times the measured value."}, "notes": ["In r²SCAN the crystal has no gap, or one of under 0.1 eV. Heat that electrons carry, which is most of a good metal's, is left out, and so is their scattering of phonons. In our test, InAs, InSb and black phosphorus, whose calculated gaps are under 0.1 eV, came within 13% of their measured conductivities. Cu, TiC and θ-TaN came within 15% of the lattice's part in published calculations that have that scattering, but W was 4 times as high. Al was about 2 to 3.5 times as high as published even without it.", "The supercells' electrons are smeared by 0.2 eV, which weakens any anomaly that comes from the Fermi surface.", "Wavevectors q are in the reciprocal axes of the conventional cell.", "The values leave out spin–orbit coupling."], "caution": "Some of these results are doubtful; see the notes after them.", "structure": {"cell": {"a": 4.355, "c": 5.602}, "sites": [["Au", "2a", 0, 0, 0], ["Sn", "2c", "1/3", "2/3", 0.25]], "relaxed_in": "r²SCAN", "starting_structure": "a measured one from the Crystallography Open Database"}, "values": {"conductivity_W_per_m_K": null}, "ground_state": {"method": "r²SCAN", "program": "dft", "energy_above_hull_meV_per_atom": 0, "magnetic_order": "none"}, "notes_on_the_results": {"notes": ["The conductivity isn't settled at 600 K, since in displacements as large as thermal motion's the cubic forces are 38.5% of the harmonic ones, and we trust this perturbation theory only up to 30%. The fitted force constants give no imaginary phonon.", "Its phonons' widths are on average 22.5% of their frequencies, counting none as over 100%, where we trust this perturbation theory only up to 8%. The solution itself came to 0.59 W/(m K), as a mean over directions. That and the figures below may be far off, and count as no values. In our tests, crystals that were too anharmonic mostly came out at 0.4 to 0.9 times their measured conductivities, but CuI at 4 times. The force constants were fitted to the forces in 84 randomly displaced supercells, without the long-range forces of Born charges, which need a gap.", "By direction, the solution came to 0.60 W/(m K) in the plane of a and b, and 0.56 along c.", "The heat capacity is 1.79 MJ/(m³ K). In displacements as large as classical thermal motion's, the cubic forces are 38% of the harmonic ones. The strongest bonds set that figure, which says little of a loosely held atom. Over all the modes, most of which carry little heat, the phonons' widths are on average 22.5% of their frequencies. Four-phonon collisions make 31% of the scattering of those that carry the heat.", "Half of the heat is carried by phonons below 28 cm⁻¹, and nine tenths below 71, in a spectrum that reaches 169. Half is carried by free paths of over 7.5 nm, in modes that hold 0.79% of the heat capacity. Half is carried by phonons that are faster than 1.2 km/s, and half by those that live longer than 4.7 ps. These medians follow whichever modes still carry the heat, so more scattering can raise them.", "By frequency, in steps of 20 cm⁻¹ from zero, the shares of the heat are 37, 31, 16, 7, 3 and 2%, with 4% above 120. By branch, counted from the lowest at each wavevector, the first 6 carry 31, 16, 30, 5, 10 and 1%, and the other 6 together 7%.", "These are the 8 modes with the largest shares of the heat on this mesh of 3,757 wavevectors, each with its number of equivalent wavevectors, its frequency, speed and lifetime, and their joint share: branch 1 at q = (1/17, 0, 0), ×6, 6 cm⁻¹, 1.2 km/s, 220 ps, 9.2%; branch 3 at q = (1/17, 0, 0), ×6, 16 cm⁻¹, 3.0 km/s, 29 ps, 7.3%; branch 3 at q = (1/17, 0, 1/13), ×12, 23 cm⁻¹, 3.2 km/s, 6.0 ps, 3.1%; branch 2 at q = (1/17, 0, 1/13), ×12, 11 cm⁻¹, 1.5 km/s, 23 ps, 2.7%; branch 3 at q = (0, 0, 1/13), ×2, 17 cm⁻¹, 3.8 km/s, 18 ps, 2.3%; branch 3 at q = (1/17, 1/17, 0), ×6, 27 cm⁻¹, 2.8 km/s, 14 ps, 2.2%; branch 1 at q = (1/17, 1/17, 0), ×6, 11 cm⁻¹, 1.3 km/s, 58 ps, 2.0%; branch 3 at q = (1/17, 1/17, 1/13), ×12, 31 cm⁻¹, 2.8 km/s, 4.8 ps, 1.5%. The modes nearest Γ also stand for the longer waves that the mesh misses, so their shares, and those of the lowest frequencies, depend on the mesh. The four-phonon rates are sampled at random, so the lifetime and share of a mode that is scattered mostly that way can be far off.", "It would be 40% higher without four-phonon scattering, the same with one isotope of each element, and the same by relaxation times, which treat every collision as resisting the flow. Tunnelling between modes gives 22% of it, or 0.13 W/(m K), which is left out of the shares of the heat above. Tunnelling isn't calculated again for any figure in grains, with one isotope or without four-phonon scattering. Our own correction for the longest sound waves, which phono3py's mesh samples poorly, gives 10% of the conductivity. In grains of 100 nm, whose walls scatter every phonon, it is 0.49 W/(m K), or 83% as much.", "At 600 K its phonons are strongly damped. Heat then also shifts their frequencies, which is left out, and can change the value by a third or more.", "A separate calculation of its harmonic spectrum, by frozen waves, found no imaginary mode at its own wavevectors."]}, "run_times": {"this_property": ["Drawing of randomly displaced supercells: 1 s on 4 vCPUs (Intel Xeon).", "r²SCAN single point, 80 runs: from 16 s (20 atoms, 60 k-points) to 2.3 min (32 atoms, 80 k-points) on 16 vCPUs, summing to 48 min.", "r²SCAN single point, 8 runs (16 atoms, 48 k-points): 31 to 58 s each on 4 vCPUs, summing to 5.1 min.", "phono3py and FourPhonon, phonon Boltzmann transport with three-phonon scattering and randomly sampled four-phonon processes, after a fit of force constants to given forces (4 atoms, 3,757 three-phonon q-points): 2.9 min on 16 vCPUs (AMD EPYC).", "Together these used 14 vCPU-hours."]}}